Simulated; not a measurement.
{"material": "amorphous Ta₇₅Ti₂₅ oxide", "family": "optical oxide films and glasses", "design": {"base": "Ta", "second": "Ti", "second_percent": 25, "third": null, "third_percent": 0, "fourth": null, "fourth_percent": 0}, "nominal_atomic_percent": {"O": 70.37, "Ta": 22.22, "Ti": 7.41}, "method": "One cell of this glass, which learned potentials quenched from the melt and DFT then relaxed. One cell's values scatter about the glass's. Springs kept the hot anions from pairing. So fast a quench leaves more disorder than a real glass has, and the composition may really crystallise or unmix. VASP then calculated the cells in r²SCAN+rVV10 at one k-point, without spin. A cell counts as relaxed if no force is over 0.15 eV/Å. A learned potential proposes how the ions follow a strain or a field, and directions in which it slides are pinned. That can leave one cell's modulus a fifth too high. The moduli are Voigt's averages, an upper bound. Neighbours are counted within 1.32 times the cation's usual distance to its three nearest anions, and their means are over the cations. The mean bond length averages each kind of bond's median. The formation energy is from the elements' crystals and molecules, whose runs had their own cutoff and k-meshes, with no correction. The electrons' responses are plain r²SCAN's. The spectrum is of independent electrons on a finer mesh, with the empty bands raised by HSE06's shift. Tauc's line is fitted where α is 30,000 to 200,000 per cm, and no gap is given where it ends well below the cells' lowest transitions. The index is at 633 nm, from ε∞ in a finite field, with that spectrum's dispersion.", "check_against_measurements": {"summary": "Against measurements on dense films and bulk glasses of oxides and oxynitrides, this method's mean error, and its root-mean-square error in a change, were: density 1% low and 5% (45 cases); Young's modulus 18% low and 21% (29 cases); index 1% high and 3% (34 cases); dielectric constant κ 3% low and 37% (76 cases); Tauc gap 13% low and 23% (31 cases, and 1 with no value). Over amorphous materials of all sorts, they were 1% high and 2% for 50 bond lengths, and 1% high and 13% for 53 coordination numbers. No formation energy or thermal conductivity was compared.", "properties": {"density": {"bar": "met", "least_change_taken_as_resolved": "12%"}, "Young's modulus": {"bar": "missed, with an error in a change of 21% (23% among films), against a bar of 11% and 64% for predicting no change", "least_change_taken_as_resolved": "26%"}, "refractive index": {"bar": "missed, with an error in a change of 4.1% among films, against a bar of 3.5% and 19% for predicting no change", "least_change_taken_as_resolved": "7%"}, "dielectric constant κ": {"bar": "missed, with an error in a change of 37% (45% among films), against a bar of 15% and 90% for predicting no change", "least_change_taken_as_resolved": "57%"}, "Tauc gap": {"bar": "missed, with an error in a change of 23%, against a bar of 9% and 39% for predicting no change", "least_change_taken_as_resolved": "26%"}, "mean bond length": {"bar": "missed, with an error in a change of 2.7% among films, against a bar of 2% and 22% for predicting no change", "least_change_taken_as_resolved": "4%"}, "mean coordination number": {"bar": "missed, with an error in a change of 13% (15% among films), against a bar of 10% and 69% for predicting no change", "least_change_taken_as_resolved": "17%"}}}, "atoms_in_the_cell": {"O": 71, "Ta": 22, "Ti": 8}, "density_g_per_cm3": 7.071, "youngs_modulus_gpa": 115.072, "mean_coordination": 5.767, "mean_bond_length_angstrom": 1.965, "formation_energy_ev_per_atom": -3.11, "static_dielectric_constant": 29.362, "refractive_index": 2.237, "tauc_gap_ev": 4.301, "bulk_modulus_gpa": 99.811, "shear_modulus_gpa": 43.993, "electronic_dielectric_constant": 4.769, "hse06_gap_between_levels_at_gamma_ev": 4.265, "failures": [], "structure_from_the_learned_potential": {"cubic_cell_side_angstrom": 10.932, "positions_angstrom": {"O": [[1.89, 7.428, 3.244], [3.681, 0.697, 3.481], [4.731, 10.722, 9.003], [2.078, 9.288, 1.451], [4.016, 1.07, 0.782], [2.556, 2.627, 9.34], [4.484, 4.07, 10.792], [2.294, 10.65, 9.963], [6.253, 1.711, 6.831], [3.209, 8.588, 8.15], [0.263, 5.657, 1.253], [6.177, 2.403, 1.229], [4.617, 3.17, 5.385], [5.695, 8.935, 0.282], [3.547, 7.865, 10.704], [1.594, 9.643, 4.687], [6.74, 9.907, 7.688], [7.673, 2.357, 9.531], [8.368, 8.612, 10.598], [1.908, 3.101, 0.846], [6.164, 6.284, 1.292], [6.278, 7.217, 6.306], [2.354, 5.401, 10.54], [1.352, 7.48, 6.238], [9.323, 9.161, 7.608], [8.483, 2.631, 5.555], [6.875, 4.955, 9.464], [0.884, 9.904, 7.475], [10.771, 4.262, 10.025], [6.944, 6.741, 3.757], [2.978, 0.056, 6.214], [8.986, 0.355, 3.661], [4.371, 5.749, 4.443], [10.296, 10.004, 9.645], [1.958, 4.673, 3.109], [8.861, 8.073, 5.214], [10.571, 9.792, 1.563], [0.11, 1.559, 8.956], [6.757, 4.551, 6.584], [5.628, 7.456, 8.846], [4.543, 5.136, 8.147], [8.021, 7.164, 8.071], [6.32, 1.438, 4.03], [6.95, 0.015, 10.192], [2.314, 4.969, 5.887], [5.285, 2.136, 9.35], [7.8, 4.291, 0.872], [4.818, 8.28, 2.983], [6.771, 9.531, 5.046], [1.895, 2.531, 4.845], [8.975, 5.828, 2.495], [3.915, 8.385, 5.566], [10.825, 0.988, 6.129], [6.181, 10.794, 2.139], [10.66, 6.582, 8.176], [8.644, 0.471, 1.138], [10.758, 3.947, 6.571], [3.588, 6.029, 1.716], [1.717, 5.213, 8.3], [10.369, 2.593, 3.46], [4.089, 3.321, 2.718], [0.504, 0.802, 0.555], [8.585, 0.738, 7.797], [10.449, 7.828, 3.071], [10.066, 2.791, 0.949], [0.486, 7.917, 10.233], [0.814, 0.334, 3.174], [6.836, 4.022, 3.747], [9.435, 6.287, 10.384], [7.92, 9.059, 2.56], [10.836, 5.698, 4.778]], "Ta": [[0.64, 6.071, 3.087], [10.366, 0.155, 7.912], [6.346, 5.835, 7.943], [0.924, 9.162, 2.94], [6.554, 3.01, 5.427], [2.33, 9.101, 6.554], [0.566, 2.543, 10.593], [3.218, 4.068, 4.541], [10.298, 2.61, 5.349], [4.727, 7.448, 1.313], [2.267, 0.675, 4.594], [7.651, 8.621, 6.656], [4.563, 8.783, 9.441], [6.499, 3.349, 10.531], [6.759, 0.843, 8.429], [5.155, 7.384, 4.663], [9.54, 8.02, 9.239], [0.875, 9.797, 10.924], [10.121, 1.074, 2.179], [0.7, 5.742, 6.625], [3.679, 1.128, 9.953], [7.434, 9.954, 0.7]], "Ti": [[0.718, 5.947, 9.821], [7.209, 5.25, 2.516], [5.167, 1.47, 2.405], [3.258, 4.271, 1.356], [9.559, 4.937, 0.613], [3.258, 4.458, 9.232], [7.262, 10.701, 3.729], [8.584, 7.645, 3.497]]}}, "structure_relaxed_by_dft": {"cubic_cell_side_angstrom": 10.89, "positions_angstrom": {"O": [[1.867, 7.387, 3.229], [3.668, 0.722, 3.509], [4.715, 10.696, 8.941], [2.092, 9.273, 1.44], [4.026, 1.048, 0.773], [2.517, 2.624, 9.274], [4.473, 4.058, 10.754], [2.299, 10.603, 9.914], [6.208, 1.678, 6.77], [3.19, 8.498, 8.115], [0.27, 5.635, 1.207], [6.159, 2.401, 1.241], [4.599, 3.163, 5.361], [5.652, 8.928, 0.295], [3.514, 7.822, 10.656], [1.595, 9.624, 4.68], [6.704, 9.868, 7.637], [7.639, 2.366, 9.478], [8.322, 8.541, 10.59], [1.917, 3.046, 0.825], [6.152, 6.296, 1.278], [6.255, 7.173, 6.291], [2.347, 5.363, 10.527], [1.331, 7.446, 6.175], [9.289, 9.127, 7.568], [8.484, 2.627, 5.526], [6.869, 4.959, 9.452], [0.884, 9.828, 7.474], [10.733, 4.241, 9.953], [6.918, 6.72, 3.751], [2.952, 0.067, 6.236], [8.977, 0.333, 3.706], [4.331, 5.749, 4.425], [10.227, 9.958, 9.616], [1.936, 4.653, 3.085], [8.867, 8.015, 5.214], [10.525, 9.747, 1.557], [0.116, 1.522, 8.893], [6.755, 4.519, 6.567], [5.626, 7.435, 8.834], [4.527, 5.129, 8.107], [8.005, 7.128, 8.043], [6.318, 1.43, 4.009], [6.965, 10.883, 10.123], [2.309, 4.946, 5.901], [5.264, 2.14, 9.307], [7.769, 4.284, 0.884], [4.797, 8.289, 2.971], [6.74, 9.452, 5.003], [1.818, 2.555, 4.839], [8.966, 5.803, 2.508], [3.931, 8.399, 5.557], [10.812, 0.952, 6.075], [6.147, 10.748, 2.141], [10.624, 6.577, 8.153], [8.579, 0.488, 1.181], [10.733, 3.91, 6.612], [3.573, 6.005, 1.733], [1.726, 5.235, 8.289], [10.296, 2.609, 3.421], [4.069, 3.308, 2.712], [0.488, 0.806, 0.548], [8.545, 0.748, 7.735], [10.408, 7.802, 3.062], [10.029, 2.796, 0.908], [0.486, 7.894, 10.209], [0.811, 0.343, 3.159], [6.793, 4.014, 3.722], [9.41, 6.246, 10.338], [7.905, 9.018, 2.538], [10.764, 5.616, 4.764]], "Ta": [[0.59, 6.039, 3.065], [10.314, 0.12, 7.851], [6.331, 5.815, 7.914], [0.937, 9.133, 2.926], [6.547, 2.99, 5.399], [2.324, 9.049, 6.525], [0.577, 2.526, 10.495], [3.205, 4.072, 4.526], [10.312, 2.609, 5.331], [4.686, 7.433, 1.31], [2.239, 0.695, 4.615], [7.625, 8.579, 6.624], [4.536, 8.759, 9.399], [6.463, 3.357, 10.498], [6.723, 0.851, 8.385], [5.149, 7.382, 4.637], [9.493, 7.979, 9.212], [0.864, 9.768, 10.877], [10.078, 1.09, 2.172], [0.689, 5.712, 6.612], [3.664, 1.134, 9.903], [7.389, 9.899, 0.704]], "Ti": [[0.719, 5.938, 9.816], [7.188, 5.239, 2.501], [5.141, 1.464, 2.405], [3.22, 4.252, 1.363], [9.532, 4.874, 0.595], [3.244, 4.446, 9.187], [7.254, 10.667, 3.72], [8.556, 7.619, 3.499]]}}, "run_times": ["melt and quench on the learned potential PET-MAD-S 1.6 (with VASP's single points, to correct its pressure), 6 runs (98 to 101 atoms): 7,292 to 8,422 s each on 4 vCPUs (AMD EPYC, Intel Xeon).", "r²SCAN+rVV10 relaxation in VASP, 6 runs (98 to 101 atoms): 774 to 6,377 s each on 16 vCPUs (AMD EPYC).", "r²SCAN response to a field in VASP, 4 runs (98 to 101 atoms): 1,862 to 3,033 s each on 16 vCPUs (AMD EPYC).", "r²SCAN+rVV10 force constants in VASP, 4 runs (98 to 101 atoms): 597 to 1,219 s each on 16 vCPUs (AMD EPYC, Intel Xeon).", "r²SCAN+rVV10 elastic constants in VASP, 6 runs (98 to 101 atoms): 972 to 1,801 s each on 16 vCPUs (AMD EPYC, Intel Xeon).", "HSE06 levels in VASP, 4 runs (98 to 101 atoms): 188 to 544 s each on 16 vCPUs (AMD EPYC, Intel Xeon).", "r²SCAN optical spectrum in VASP, 4 runs (98 to 101 atoms): 633 to 989 s each on 16 vCPUs (AMD EPYC, Intel Xeon)."]}